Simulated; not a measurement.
{"formula": "C11H11ClO3", "space_group": "P2_1", "property": "relaxed structure and formation energy", "method": {"name": "r²SCAN+rVV10", "program": "dft", "known_error": "On molecular and organic crystals with hydrogen in our tests, none with a Hubbard U, it put 14 formation energies 0.1 eV per atom below their measured enthalpies, and made volumes 5% too small, on average. Its competing phases and elements may have used any of our builds. Put on one zero, their energies agreed within 0.13 meV per atom in nine of ten, but about one magnetic run in fifty ended in another state."}, "notes": ["The hull is built from a list of measured and predicted phases of these elements, in the same method. Most of those were relaxed by a learned potential and then loosely by DFT, which in a few left the potential's cell as it was.", "The formation energy leaves out zero-point energy, which matters with so much hydrogen.", "The cohesive energy is relative to free atoms, and not to free molecules.", "An organic compound can lie far above the hull and still keep, since its bonds change only over high barriers.", "The groups are judged by their atoms' distances, and leave out bonds to metals.", "A label such as C1 counts that element's sites, in the structure's order.", "The formation energy is relative to graphite, H₂ molecules, O₂ molecules and Cl₂ molecules.", "Our list of phases has no other structure of this formula, so none was compared.", "In a crystal of molecules, the gap in r²SCAN+rVV10 was typically 35 to 45% narrower than by G₀W₀ in our tests."], "values": {"formation_energy_eV_per_atom": -0.215, "energy_above_hull_meV_per_atom": 273, "cohesive_energy_eV_per_atom": 4.84, "band_gap_eV": 2.43, "gap_is_direct": false, "least_direct_gap_eV": 2.49, "density_g_per_cm3": 1.47, "volume_Å3_per_atom": 9.86, "magnetic_order": "none", "covalent_groups_of_non_metals_per_formula_unit": {"C11H11ClO3": 1}, "dimensions_of_bonding": 0, "is_polar": true, "nearest_neighbours_Å": {"C–H": 1.08, "C–O": 1.21, "C–C": 1.34, "C–Cl": 1.72}, "neighbours": {"C1": "1 H at 1.08 Å, 1 O at 1.35 Å and 1 C at 1.36 Å (O–C–C 110°)", "C2, C4, C5 and C7": "1 H at 1.08 to 1.09 Å and 2 C at 1.34 to 1.44 Å (C–C–C 106 to 132°)", "C3": "2 C at 1.38 and 1.43 Å and 1 O at 1.38 Å", "C6": "3 C (1 at 1.36, 1 at 1.44 and 1 at 1.49 Å)", "C8": "2 O at 1.21 and 1.37 Å and 1 C at 1.49 Å", "C9 and C10": "3 H at 1.09 to 1.10 Å and 1 C at 1.49 Å", "C11": "1 C at 1.34 Å, 1 O at 1.38 Å (C–C–O 119°) and 1 Cl at 1.72 Å", "H1, H2, H3, H4, H5, H6, H7, H8, H9, H10 and H11": "1 C at 1.08 to 1.10 Å", "O1 and O3": "2 C at 1.35 to 1.38 Å (108 to 119° apart)", "O2": "1 C at 1.21 Å", "Cl": "1 C at 1.72 Å"}, "lowest_mixture_of_other_formulas": [{"formula": "(H3O)Cl·2H2O", "space_group": "Cc", "share_of_atoms": 0.423, "formation_energy_eV_per_atom": -1.036, "structure_is_from": "the Materials Project"}, {"formula": "C", "share_of_atoms": 0.385}, {"formula": "CH4", "space_group": "I-43m", "share_of_atoms": 0.192, "formation_energy_eV_per_atom": -0.258, "structure_is_from": "the Materials Project"}], "energy_above_that_mixture_meV_per_atom": 273}, "structure": {"cell": {"a": 7.207, "b": 5.566, "c": 12.796, "beta": 92.04}, "sites": [["C", "2a", 0.0538, -0.0034, 0.2915], ["C", "2a", 0.1591, 0.1998, 0.2995], ["C", "2a", 0.1506, 0.0706, 0.1328], ["C", "2a", 0.1625, 1, 0.0262], ["C", "2a", 0.2214, 0.2486, 0.1978], ["C", "2a", 0.2431, 0.12, 0.9468], ["C", "2a", 0.2505, 0.9924, 0.8491], ["C", "2a", 0.2552, 0.9056, 0.5908], ["C", "2a", 0.269, 0.6953, 0.5195], ["C", "2a", 0.3234, 0.3655, 0.9624], ["C", "2a", 0.3423, 0.0358, 0.7617], ["H", "2a", 0.0227, 0.3907, 0.6541], ["H", "2a", 0.1008, 0.8257, 0.0095], ["H", "2a", 0.1892, 0.3002, 0.3702], ["H", "2a", 0.1288, 0.646, 0.4923], ["H", "2a", 0.1732, 0.8249, 0.845], ["H", "2a", 0.3102, 0.3941, 0.176], ["H", "2a", 0.2447, 0.4645, 0.0195], ["H", "2a", 0.3214, 0.4679, 0.8901], ["H", "2a", 0.3366, 0.543, 0.558], ["H", "2a", 0.3446, 0.7497, 0.4509], ["H", "2a", 0.4679, 0.3574, 0.9917], ["O", "2a", 0.0471, 0.9161, 0.1917], ["O", "2a", 0.178, 0.0932, 0.5711], ["O", "2a", 0.3439, 0.8607, 0.6852], ["Cl", "2a", 0.4872, 0.2744, 0.7376]], "relaxed_in": "r²SCAN+rVV10", "before_relaxation": {"source": "a measured one from the Crystallography Open Database", "space_group": "P2_1", "cell": {"a": 7.557, "b": 5.646, "c": 12.832, "beta": 92.58}, "sites": [["C", "2a", 0.0538, 0, 0.2897], ["C", "2a", 0.1453, 0.1862, 0.2951], ["C", "2a", 0.1466, 0.0568, 0.1336], ["C", "2a", 0.1678, 0.9898, 0.0253], ["C", "2a", 0.2092, 0.2402, 0.1896], ["C", "2a", 0.2478, 0.1017, 0.9497], ["C", "2a", 0.2577, 0.9784, 0.8504], ["C", "2a", 0.2617, 0.8944, 0.5956], ["C", "2a", 0.2855, 0.6974, 0.5209], ["C", "2a", 0.3291, 0.3459, 0.965], ["C", "2a", 0.3479, 0.0218, 0.7664], ["H", "2a", 0.0046, 0.4339, 0.653], ["H", "2a", 0.1159, 0.8423, 0.0057], ["H", "2a", 0.1696, 0.2773, 0.3563], ["H", "2a", 0.1783, 0.6808, 0.4756], ["H", "2a", 0.1856, 0.8407, 0.8449], ["H", "2a", 0.277, 0.3713, 0.1678], ["H", "2a", 0.2848, 0.4181, 0.0281], ["H", "2a", 0.2966, 0.4454, 0.9045], ["H", "2a", 0.3072, 0.5497, 0.5596], ["H", "2a", 0.3868, 0.7316, 0.4783], ["H", "2a", 0.4583, 0.3317, 0.972], ["O", "2a", 0.0483, 0.9041, 0.1915], ["O", "2a", 0.1764, 0.0714, 0.5803], ["O", "2a", 0.3519, 0.8505, 0.6875], ["Cl", "2a", 0.4878, 0.2553, 0.7436]]}}, "measured": ["Measured at 173 K: a = 7.557 Å, b = 5.646 Å, c = 12.832 Å and β = 92.58° (Kashinath et al., Organic & Biomolecular Chemistry, 2009; COD 7150668). The relaxed volume is 6.2% smaller. In the measured cell, the relaxed fractional coordinates put every atom but H within 0.15 Å of its measured place, and every H within 0.52 Å. A measured place of H is often rough, above all where it was found with X-rays, which hardly see H and put it too near the atom that it is bonded to."], "notes_on_the_results": {"notes": ["DFT reaches this structure both by itself and after a learned potential has taken the relaxation's first steps. No distortion of lower symmetry was looked for, except any that an order of spins or orbitals brings, so the crystal may be unstable against one.", "Its volume ends 6% smaller than in the measured structure from which it began. The calculation leaves out thermal and zero-point expansion.", "The strongest bonds, judged by their lengths, form separate C₁₁H₁₁O₃Cl groups, and the shortest contact between those is H–H at 2.26 Å. Between atoms other than H it is C–O at 3.16 Å.", "No moments survive from a start with parallel spins.", "The band gap is indirect, from Γ to the zone-boundary point k = (0.5, 0, 0). The least direct gap lies at a point near k = (0.4, 0, 0.1). Here k is in the reciprocal axes of the conventional cell."]}, "run_times": {"relaxation_and_ground_state": ["The learned potential PET-MAD, first guess at the structure, which DFT may not use (52 atoms): 26 s on 4 vCPUs (Intel Xeon).", "r²SCAN+rVV10 single point, 2 runs (52 atoms, 18 k-points, spin-polarised): 16 to 17 s each on 16 vCPUs (AMD EPYC).", "r²SCAN+rVV10 relaxation, 3 runs (52 atoms): from 26 s (80 k-points, 2 steps) to 42 s (12 k-points, 20 steps) on 16 vCPUs (AMD EPYC), summing to 1.8 min.", "r²SCAN+rVV10 single point with band energies, 2 runs (52 atoms, 24 k-points): 13 s (bands at 10 k-points) and 30 s (bands at 73 k-points) on 16 vCPUs (AMD EPYC).", "Together these used 50 vCPU-minutes."]}}